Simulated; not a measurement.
{"formula": "Sr4Bi2S", "space_group": "Cmce", "property": "Seebeck coefficient against doping and temperature", "of": {"carriers": "holes"}, "method": {"name": "Boltzmann equation at a constant relaxation time, on r²SCAN's bands with spin–orbit coupling and without rVV10", "program": "The DFT code and BoltzTraP2 26.3.1", "known_error": "In our tests on 18 doped crystals with gaps under 1 eV in r²SCAN, it missed 76 measured coefficients by 24 μV/K in the median, and nine in ten by under 100. Our checks add no k-points between the lines that a note describes, so a value can occasionally be off by several times what they show, above all where many bands cross near an edge, as in a supercell."}, "notes": ["Each mass is that of one parabolic band with as many holes and the same conductivity or Seebeck coefficient. Those are of the holes alone, and count the undoped crystal's own among them.", "The values without an axis are for grains of all orientations side by side.", "While one sign of carrier conducts, the coefficient depends on how the relaxation time changes with energy, and not on its length. The second set of values has scattering in proportion to the density of states, which in doped crystals missed measurements by more, nearly always falling short, and sometimes had the wrong sign.", "Doping only moves the Fermi level in the static crystal's bands, which is crude at 10²¹ per cm³. Phonon drag and polarons are left out, and whether the crystal can be so doped or so heated isn't calculated.", "The remaining notes are on the crystal's structure and ground state.", "The ground state's two gaps alone don't show whether spin–orbit coupling has inverted the bands.", "Without spin–orbit coupling, the gap in r²SCAN+rVV10 of a compound of Pb, Bi or Po can be far wider than the real one, as it is in PbTe and Bi₂Te₃.", "With spin–orbit coupling a gap in r²SCAN+rVV10 is usually too narrow, unless the bands are inverted, so it needn't be nearer the real one than the gap without."], "caution": "Some of these results are doubtful; see the notes after them.", "structure": {"cell": {"a": 7.555, "b": 16.947, "c": 8.195}, "sites": [["Sr", "8e", 0.25, 0.0196, 0.25], ["Sr", "8f", 0, 0.1776, 0.9238], ["Bi", "8f", 0, 0.1327, 0.5249], ["S", "4a", 0, 0, 0]], "relaxed_in": "r²SCAN+rVV10", "starting_structure": "a calculated one from the Alexandria database"}, "values": {"net_doping_per_cm3": [1e+18, 1e+19, 1e+20, 1e+21], "seebeck_coefficient_microvolt_per_K": {"300 K": [362, 186, 84, 35], "600 K": [505, 316, 164, 60], "900 K": [157, 393, 224, 83]}, "seebeck_coefficient_with_scattering_by_density_of_states_microvolt_per_K": {"300 K": [276, 99, 9, -28], "600 K": [383, 203, 53, -23], "900 K": [-281, 234, 106, -9]}, "seebeck_coefficient_by_axis_microvolt_per_K": {"a": {"300 K": [355, 181, 91, 40], "600 K": [509, 321, 173, 62], "900 K": [231, 402, 232, 84]}, "b": {"300 K": [356, 178, 71, 25], "600 K": [487, 297, 144, 49], "900 K": [243, 374, 203, 71]}, "c": {"300 K": [394, 217, 100, 39], "600 K": [537, 349, 186, 70], "900 K": [-16, 413, 247, 97]}}, "conductivity_over_relaxation_time_1e18_per_ohm_m_s": {"300 K": [0.067, 0.59, 3.6, 20], "600 K": [0.042, 0.4, 3.1, 17], "900 K": [0.052, 0.28, 2.4, 14]}, "conductivity_over_relaxation_time_by_axis_1e18_per_ohm_m_s": {"a": {"300 K": [0.067, 0.57, 3.4, 22], "600 K": [0.041, 0.39, 3.1, 18], "900 K": [0.048, 0.28, 2.4, 15]}, "b": {"300 K": [0.1, 0.89, 4.8, 19], "600 K": [0.058, 0.55, 3.9, 16], "900 K": [0.058, 0.35, 2.9, 14]}, "c": {"300 K": [0.032, 0.31, 2.5, 18], "600 K": [0.026, 0.25, 2.3, 15], "900 K": [0.049, 0.2, 1.9, 12]}}, "undoped_seebeck_coefficient_microvolt_per_K": {"300 K": -564, "600 K": -354, "900 K": -263}, "undoped_seebeck_coefficient_with_scattering_by_density_of_states_microvolt_per_K": {"300 K": -989, "600 K": -536, "900 K": -362}, "undoped_seebeck_coefficient_by_axis_microvolt_per_K": {"a": {"300 K": -491, "600 K": -292, "900 K": -206}, "b": {"300 K": null, "600 K": -240, "900 K": -173}, "c": {"300 K": -917, "600 K": -504, "900 K": -372}}, "undoped_conductivity_over_relaxation_time_1e18_per_ohm_m_s": {"300 K": 2.6e-06, "600 K": 0.004, "900 K": 0.061}, "undoped_conductivity_over_relaxation_time_by_axis_1e18_per_ohm_m_s": {"a": {"300 K": 2.3e-06, "600 K": 0.0034, "900 K": 0.05}, "b": {"300 K": 2.8e-06, "600 K": 0.0041, "900 K": 0.058}, "c": {"300 K": 2.7e-06, "600 K": 0.0045, "900 K": 0.075}}, "undoped_carriers_of_each_sign_per_cm3": {"300 K": 9600000000000.0, "600 K": 2e+16, "900 K": 4.6e+17}, "fermi_level_below_the_valence_band_top_eV": {"300 K": [-0.04, 0.03, 0.14, 0.35], "600 K": [-0.17, -0.05, 0.1, 0.32], "900 K": [-0.32, -0.15, 0.04, 0.29]}, "conductivity_mass_in_electron_masses": {"300 K": [0.42, 0.48, 0.78, 1.4], "600 K": [0.68, 0.71, 0.91, 1.7], "900 K": [1.0, 1.0, 1.2, 2.1]}, "seebeck_mass_in_electron_masses": {"300 K": [0.36, 0.39, 0.63, 1.2], "600 K": [0.56, 0.58, 0.75, 1.0], "900 K": [0.75, 0.76, 0.85, 0.97]}, "highest_power_factor_over_relaxation_time_1e10_W_per_m_K2_s": {"300 K": 3.5, "600 K": 9.7, "900 K": 14}, "doping_at_that_power_factor_per_cm3": {"300 K": 4e+20, "600 K": 3e+20, "900 K": 3e+20}, "seebeck_coefficient_at_that_power_factor_microvolt_per_K": {"300 K": 59, "600 K": 112, "900 K": 153}, "with_a_coefficient_of_at_least_100_microvolt_per_K": {"highest_power_factor_over_relaxation_time_1e10_W_per_m_K2_s": {"300 K": 2.4}, "doping_at_that_power_factor_per_cm3": {"300 K": 6e+19}, "seebeck_coefficient_at_that_power_factor_microvolt_per_K": {"300 K": 100}}, "gap_of_these_bands_eV": 0.64}, "ground_state": {"method": "r²SCAN+rVV10", "program": "dft", "energy_above_hull_meV_per_atom": 58, "magnetic_order": "none"}, "notes_on_the_results": {"notes": ["The undoped crystal's own electrons and holes change the coefficient by 10 μV/K or more up to 10¹⁸ per cm³ at 900 K, and the second set's often at heavier doping and lower temperature too. Those values hang on the gap, and on giving electrons and holes the same relaxation time. r²SCAN usually makes a gap too narrow. HSE06 gives these bands a gap of 0.62 eV.", "The bands have a gap of 0.64 eV, against a gap of 1.02 eV without spin–orbit coupling.", "Within 0.3 eV of their top, the valence bands have maxima at Γ (one valley) and at Γ (one valley, 0.18 eV lower).", "The sums count the calculated bands' states within 1.2 eV of the band edges, with BoltzTraP2's limit on the Fermi function's argument (fd._FD_XMAX) set to 60. For the second set, our script finds the mean squared velocity at each energy in bins of 0.005 meV, on up to eight randomly shifted k-meshes.", "BoltzTraP2 interpolated the bands from 201 k-points that symmetry leaves distinct, and misses further points near the edges by about 2 meV. The crystal's lattice planes lie up to 8.5 Å apart, so each k-point near a band edge was put on a line of 12 across the zone, at right angles to those planes. As a check, the sums were repeated with lines of half as many, and with a Fourier series that is smoother from one line to the next, each time with other random shifts. That changes the given tables of Seebeck coefficients and conductivities by 3% or less, with a coefficient's size taken as at least 86 μV/K and at most 500. Any that it changes by over 5%, or doesn't give, is null, as is an axis's coefficient wherever its conductivity is. So is any mass or power factor that rests on one, or itself changes by over 10%, or whose best doping isn't settled.", "The undoped values hang on the gap, and the coefficient above all on the assumption that electrons and holes have the same relaxation time. At 300 and 600 K they hold only for a perfect crystal, since a real one's defects can outnumber so few carriers.", "The highest power factor is sought among the dopings of 10¹⁷ to 10²¹ per cm³ that give the coefficient the carriers' own sign, and leave the Fermi level within 0.5 eV of the gap. At 300 K its coefficient is under 100 μV/K in size, so the carriers' own conduction of heat would leave a poor thermoelectric."]}, "run_times": {"this_property": ["r²SCAN single point, 2 runs (14 atoms): 13 s (3×3×3 k-mesh) and 24 s (90 k-points) on 4 vCPUs (AMD EPYC).", "r²SCAN single point with band energies (14 atoms, 3×3×3 k-mesh, bands at 53 k-points): 8 s on 16 vCPUs (AMD EPYC).", "r²SCAN single point with band energies, 3 runs (14 atoms, 3×3×3 k-mesh): from 14 s (bands at 6 k-points) to 18 s (bands at 9 k-points) on 4 vCPUs (AMD EPYC), summing to 48 s.", "r²SCAN+SOC single point with band energies, 4 runs (14 atoms, 3×3×3 k-mesh): from 27 s (bands at 13 k-points) to 80 s (bands at 41 k-points) on 16 vCPUs (Intel Xeon), summing to 2.8 min.", "r²SCAN+SOC single point with band energies (14 atoms, 3×3×3 k-mesh, bands at 153 k-points): 3.9 min on 16 vCPUs (Intel Xeon).", "BoltzTraP2, band interpolation and Boltzmann transport, 3 runs (14 atoms, 12 bands): from 12 s (201 irreducible k-points) to 18 s (131 irreducible k-points) on 4 vCPUs (AMD EPYC), summing to 45 s.", "BoltzTraP2, band interpolation and search for valleys (14 atoms, 12 bands, 54 irreducible k-points): 2 s on 4 vCPUs (AMD EPYC).", "Together these used 2.0 vCPU-hours."]}}